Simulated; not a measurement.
{"formula": "FeAsP", "space_group": "P2_1/c", "property": "Seebeck coefficient against doping and temperature", "of": {"carriers": "holes"}, "method": {"name": "Boltzmann equation at a constant relaxation time, on HSE06's bands with spin–orbit coupling, as our own script fitted them to its levels and r²SCAN's", "program": "The DFT code and BoltzTraP2 26.3.1", "known_error": "In our tests on 16 doped crystals with gaps under 1 eV in r²SCAN, it missed 66 measured coefficients by 20 μV/K in the median, and nine in ten by under 70."}, "notes": ["BoltzTraP2 interpolated the bands from 625 k-points that symmetry leaves distinct, and misses further points near the edges by about 2 meV.", "Each mass is that of one parabolic band with as many holes and the same conductivity or Seebeck coefficient.", "The values without an axis are for grains of all orientations side by side. In so low a symmetry the axes are the conductivity's principal ones, which are found anew at each doping and temperature.", "While one sign of carrier conducts, the coefficient depends on how the relaxation time changes with energy, and not on its length. The second set of values has scattering in proportion to the density of states, which in doped crystals missed measurements by more, nearly always falling short, and sometimes had the wrong sign.", "Doping only moves the Fermi level in the static crystal's bands, which is crude at 10²¹ per cm³. Phonon drag and polarons are left out, and whether the crystal can be so doped or so heated isn't calculated.", "The remaining notes are on the crystal's structure and ground state.", "r²SCAN puts the magnetic metals Cr, Fe and Co too low in energy beside many of their compounds, so one that has been made can seem unstable, most of all where that element is among its competing phases."], "caution": "Some of these results are doubtful; see the notes after them.", "structure": {"cell": {"a": 5.595, "b": 5.799, "c": 5.807, "beta": 118.77}, "sites": [["Fe", "4e", 0.2399, 0.0064, 0.4917], ["As", "4e", 0.3353, 0.6311, 0.6659], ["P", "4e", 0.1592, 0.1372, 0.8147]], "relaxed_in": "r²SCAN", "starting_structure": "a calculated one from the Alexandria database"}, "values": {"seebeck_coefficient_microvolt_per_K": null}, "ground_state": {"method": "r²SCAN", "program": "dft", "energy_above_hull_meV_per_atom": 33, "magnetic_order": "none"}, "notes_on_the_results": {"notes": ["The fit to HSE06's levels misses by more than our check allows. So the figures are only a guide, and aren't counted as this crystal's values.", "The bands are r²SCAN's, corrected by a fit to HSE06's own levels at 64 k-points. Near the edges the fit misses a point that is left out of it by about 41 meV, on average.", "The bands have a gap of 1.38 eV, against a gap of 0.57 eV in r²SCAN with spin–orbit coupling.", "Within 0.3 eV of their top, the valence bands have maxima at the zone-boundary point k = (0, 0.5, 0) (one valley, shared by 2 bands), at the zone-boundary point k = (0, 0.5, 0.5) (one valley, shared by 2 bands, 0.12 eV lower), at a point near k = (0.49, 0.35, −0.24) (4 valleys, 0.15 eV lower), at a point near k = (0.26, 0.44, −0.58) (2 valleys, 0.17 eV lower) and further off at other points. Here k is in the reciprocal axes of the conventional cell. Near the valence band's top the fit misses one of HSE06's own levels by 43 meV, so a valley there may be only the fit's, and the holes' masses and coefficients may be well off. Valleys with a barrier of under 15 meV between them count as one.", "The undoped values hang on the gap, and the coefficient above all on the assumption that electrons and holes have the same relaxation time. At 900 K they hold only for a perfect crystal, since a real one's defects can outnumber so few carriers. At 300 and 600 K the gap is too wide for the sums to give them.", "The highest power factor is sought among the dopings of 10¹⁷ to 10²¹ per cm³ that give the coefficient the carriers' own sign, and leave the Fermi level within 0.5 eV of the gap. At 900 K it is still rising at one of those limits. At 300 K its coefficient is under 100 μV/K in size, so the carriers' own conduction of heat would leave a poor thermoelectric.", "The remaining notes are on the crystal's structure and ground state.", "At its size, the gap in r²SCAN is typically 20 to 40% too narrow, by our tests, and can be under half the real one."]}, "run_times": {"this_property": ["r²SCAN+SOC single point with band energies, 11 runs (12 atoms, 120 k-points): from 12 s (bands at 35 k-points) to 50 s (bands at 53 k-points) on 16 vCPUs, summing to 5.4 min.", "Gaussian-process model of a hybrid's correction to the bands, 5 runs: 2 to 4 s each on 4 vCPUs (AMD EPYC), summing to 15 s.", "HSE06+SOC single point with band energies, 4 runs (12 atoms, 3×3×3 k-mesh, light settings): from 67 s to 1.8 min (both of those: bands at 12 k-points) on 16 vCPUs, summing to 6.2 min.", "BoltzTraP2, band interpolation and Boltzmann transport (12 atoms, 12 bands, 625 irreducible k-points): 40 s on 4 vCPUs (AMD EPYC).", "BoltzTraP2, band interpolation and search for valleys (12 atoms, 12 bands, 625 irreducible k-points): 31 s on 4 vCPUs (AMD EPYC).", "Together these used 3.2 vCPU-hours."]}}